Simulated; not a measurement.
{"formula": "CeTiGe", "space_group": "P4/nmm", "property": "magnetic moments under pressure", "method": {"name": "r²SCAN, from cells of slightly less and more volume with the shape and atoms relaxed, at 0 K", "program": "dft", "known_error": "In our tests of r²SCAN on three strongly magnetic metals, the net moment's fall with pressure was within 12% of the measured one in two of them, but three times too small in YFe₂, and in 29 crystals whose d ln m/d ln V was 1 or more, another meta-GGA found no magnetic order in half, and typically differed by a factor of two in the rest."}, "notes": ["The remaining notes are on the crystal's structure and ground state.", "A real form can lie above another if it is made at high pressure or temperature. DFT can also misrank two forms, as r²SCAN puts rutile above anatase, and hcp Co above bcc.", "r²SCAN leaves the 4f electron of trivalent Ce at the Fermi level, which can make an insulator a metal. A partly filled 4f shell has several states in r²SCAN, and a calculation can end in one that is up to 0.1 eV per atom above the lowest.", "r²SCAN can give a metal moments that are too large, or that the real one lacks, and can choose the wrong order."], "caution": "Some of these results are doubtful; see the notes after them.", "structure": {"origin_choice": 2, "cell": {"a": 4.11, "c": 8.075}, "sites": [["Ce", "2c", 0.25, 0.25, 0.3512], ["Ti", "2a", 0.75, 0.25, 0], ["Ge", "2c", 0.25, 0.25, 0.7788]], "relaxed_in": "r²SCAN", "starting_structure": "a calculated one from the Materials Project"}, "values": {"log_moment_slope_with_log_volume": null, "hydrostatic_bulk_modulus_GPa": null}, "ground_state": {"method": "r²SCAN", "program": "dft", "energy_above_hull_meV_per_atom": 20, "magnetic_order": "ferromagnetic", "kind_of_order_is_decided_in_this_method": false}, "notes_on_the_results": {"notes": ["Under pressure the energy jumps in a strained cell, as it does where the electrons end in another state, so no slope is given.", "Its elastic constants didn't settle whether the structure is mechanically stable, and these results are for it with its symmetry kept.", "The remaining notes are on the crystal's structure and ground state.", "The crystal lies 20 meV per atom above another structure of this formula, one from the Materials Project in space group I4/mmm.", "The magnetic order is undecided, since the states that were compared may fill their orbitals differently."]}, "run_times": {"this_property": ["r²SCAN relaxation in a fixed cell, 5 runs (6 atoms, 648 k-points, spin-polarised): from 56 s (3 steps) to 4.7 min (4 steps) on 16 vCPUs (AMD EPYC), summing to 9.2 min."]}}